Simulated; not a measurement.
{"formula": "Gd3Ir", "space_group": "Pnma", "property": "surface energy and work function", "of": {"face": "(1 0 0)", "termination": "2 Gd, with Ir at 0.37 Å beneath it as cut"}, "method": {"name": "r²SCAN on a slab", "program": "dft", "known_error": "In our r²SCAN tests on four faces of Fe and Ni, work functions were 0.25 to 1.0 eV too low, and Fe's mean surface energy matched measurement; other magnets' are untested."}, "notes": ["The slab was started in the crystal's magnetic order, and no other was tried at the face.", "The surface stress is rough: in our test on one face of a metal, it went from 0.8 to 1.9 N/m with the mesh and the thickness.", "The moments are sizes, for each element's outermost atoms, however deep those lie. Each is within a sphere whose radius is about 0.4 of its atom's shortest bond, so a change in that bond at the face changes the value by that alone.", "The cut breaks 28.7 Gd–Gd (3.64 to 3.82 Å) and 9.6 Gd–Ir (2.76 to 2.89 Å) bonds per nm², for the two new faces together.", "The slab is bare and stoichiometric. A learned potential (PET-OMat, with Tb for Gd) chose its cut and starting positions, from which r²SCAN relaxed it. A reconstruction may have been missed, and no other thickness was tried.", "The values leave out spin–orbit coupling.", "The remaining notes are on the crystal's structure and ground state.", "r²SCAN can choose the wrong magnetic order in a metal."], "caution": "Some of these results are doubtful; see the notes after them.", "values": {"surface_energy_J_per_m2": 1.14, "work_function_eV": 2.91, "tensile_surface_stress_averaged_over_directions_N_per_m": 1.7, "outer_atoms_move_out_from_slab_middle_A": {"Gd": -0.27}, "moment_within_spheres_of_topmost_atoms_μB": {"Gd": 7.22}, "their_moment_within_spheres_in_the_crystal_μB": {"Gd": 7.2}}, "structure": {"cell": {"a": 7.152, "b": 9.761, "c": 6.417}, "sites": [["Gd", "4c", 0.043, 0.25, 0.1503], ["Gd", "8d", 0.1721, 0.0668, 0.6743], ["Ir", "4c", 0.3803, 0.25, 0.9401]], "relaxed_in": "r²SCAN", "starting_structure": "a calculated one from the Open Quantum Materials Database", "slab": {"atoms": 32, "thickness_A": 14.3, "surface_cell": {"a": 6.42, "b": 9.76, "gamma": 90.0}}}, "ground_state": {"method": "r²SCAN", "program": "dft", "energy_above_hull_meV_per_atom": 5, "magnetic_order": "ferromagnetic"}, "notes_on_the_results": {"notes": ["Relaxing forms new Ir–Ir bonds of 3.00 Å.", "It moves Ir atoms by up to 2.1 Å, so the values are of a face that has rearranged, and may no longer end as it was cut."]}, "run_times": {"this_property": ["The learned potential PET-OMat, first guess at the structure, which DFT may not use (16 atoms): 12 s on 4 vCPUs (AMD EPYC).", "The learned potential PET-OMat, screening and relaxations of candidate slabs, 3 runs (at most 96 atoms): from 52 s (1 face) to 3.4 min (14 faces) on 16 vCPUs, summing to 5.3 min.", "r²SCAN relaxation in a fixed cell, 4 runs (32 atoms, spin-polarised, cell with vacuum): from 3.4 min (36 k-points, 6 steps) to 11 min (24 k-points, 8 steps) on 16 vCPUs, summing to 29 min.", "r²SCAN single point, 7 runs (spin-polarised): from 85 s (16 atoms, 540 k-points) to 6.4 min (32 atoms, 48 k-points, cell with vacuum) on 16 vCPUs, summing to 23 min.", "Together these used 15 vCPU-hours.", "These runs were for 4 cuts of its faces together."]}}